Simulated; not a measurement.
{"formula": "Sr3PdAg3", "space_group": "C2/m", "property": "orbital make-up of the electronic states", "method": {"name": "r²SCAN, with Löwdin's projections of the states", "program": "our DFT code", "known_error": "In our tests on 61 crystals, our DFT code and VASP agreed within 0.05 eV on a centre and 1 point on a share nine times in ten, but another choice of orbitals often changes a share by 10 to 60% of itself, and typically moves a centre by 0.1 eV, or by 0.3 for an early metal's d and 0.7 for a metal's p."}, "notes": ["Our DFT code projects the states on free atoms' orbitals, made orthogonal by Löwdin's method, and our own script averages over energy, so counts and shares are approximate.", "A shell's centre is the mean energy of the middle 80% of its filled states, over all its element's atoms, and its marks are the means around their 10% and 90% points. Its count includes its share of the bonds, so a formally empty shell has one too.", "Energies are from the Fermi level, and states are counted down to −12 eV. A shell may have gaps between its marks, so its centre is a mean and needn't be a level. Weight in a distant band can pull a mark far out, and the centre too.", "Densities of states are of both spins, and are converged to about 5%, except beside narrow peaks and in dips. Those at the Fermi level are averaged over about 0.1 eV, so beside a steep edge they take in its tail.", "The empty d shell of Sr is projected on for the shares, and not for the counts.", "The d shell of Sr is wide enough to take in part of the neighbours' states, so its weight at the Fermi level can be too high."], "caution": "Some of these results are doubtful; see the notes after them.", "values": {"filled_shells": {"Pd 4d": {"electrons_per_atom": 9.7, "centre_eV": -2.39, "lower_mark_eV": -3.8, "upper_mark_eV": -1.9}, "Ag 4d": {"electrons_per_atom": 9.9, "centre_eV": -4.97, "lower_mark_eV": -5.5, "upper_mark_eV": -4.3}}, "states_at_the_fermi_level_per_eV_per_atom": 0.42, "mean_states_per_eV_per_atom_in_ranges_from_the_fermi_level": {"−1.5 to 0 eV": 0.33, "−0.3 to 0 eV": 0.41, "0 to 0.3 eV": 0.5, "0 to 1.5 eV": 0.66}, "shares_at_the_fermi_level_percent": {"Sr 4d": 52, "Pd 4d": 4, "Ag 4d": 3, "the rest": 41}, "states_at_the_fermi_level_per_eV_per_atom_of_its_element": {"Sr 4d": 0.5, "Pd 4d": 0.13, "Ag 4d": 0.027}}, "structure": {"cell": {"a": 11.641, "b": 4.464, "c": 16.574, "beta": 110.67}, "sites": [["Sr", "4i", 0.0763, 0, 0.4039], ["Sr", "4i", 0.1013, 0, 0.9222], ["Sr", "4i", 0.2607, 0, 0.2366], ["Pd", "4i", 0.243, 0, 0.6285], ["Ag", "4i", 0.3822, 0, 0.4439], ["Ag", "4i", 0.3925, 0, 0.9225], ["Ag", "4i", 0.4538, 0, 0.769]], "relaxed_in": "r²SCAN", "starting_structure": "a calculated one from the Alexandria database"}, "ground_state": {"method": "r²SCAN", "program": "our DFT code", "energy_above_hull_meV_per_atom": 32, "magnetic_order": "none"}, "notes_on_the_results": {"notes": ["Within 1.5 eV of the Fermi level the density of states, per eV and atom and averaged over about 0.1 eV, is highest (0.91) at +1.35 eV. Within 1.5 eV of the Fermi level it is lowest (0.22) at −1.20 eV.", "The rest of the states lies in shells that aren't named, such as most elements' outer s, or in no orbital, as between the atoms. At the Fermi level it is so large that the named shells are a poor description. Most metals' empty p shells aren't projected on, so their neighbours' counts and shares take in part of that weight."]}, "run_times": {"this_property": ["Our DFT code, r²SCAN single point with density of states, 2 runs (14 atoms, 9×9×9 k-mesh, 16×16×16 k-mesh for the density of states): 5.4 to 5.5 min each on 16 vCPUs (AMD EPYC).", "Of these, the runs added for the analysis of the shells (methods run: r²SCAN) used 89 vCPU-minutes.", "Of these, the runs added for the analysis of the Fermi level (methods run: r²SCAN) used 86 vCPU-minutes.", "A calculation may also rest on runs that weren't added for it."]}}